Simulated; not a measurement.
{"formula": "Fe2IrSi", "space_group": "F-43m", "property": "magnetic ground state among collinear orders", "method": {"name": "r²SCAN", "program": "dft", "known_error": "On metals of V to Ni other than oxides and halides in our tests, it told rightly whether a magnet has a net moment or is an antiferromagnet in 82 of 96, made strong magnets' net moments 14% too large on average, and gave moments to 13 of 22 that have no magnetic order. Its competing phases and elements may have used any of our builds. Put on one zero, their energies agreed within 0.13 meV per atom in nine of ten, but about one magnetic run in fifty ended in another state."}, "notes": ["The moments are spins alone, and a site's is that within a sphere whose radius is about 0.4 of its atom's shortest bond.", "A label such as Fe1 counts that element's sites, in the structure's order.", "The values with spin–orbit coupling rest on a further run, with no atom moved and the spins started along c. All the others leave it out.", "The polarisation is averaged over about 0.1 eV.", "Moments that are too large can reverse the polarisation's sign, as they do in iron.", "r²SCAN puts the magnetic metals Cr, Fe and Co too low in energy beside many of their compounds, so one that has been made can seem unstable, most of all where that element is among its competing phases.", "In our tests r²SCAN made most magnetic metals' net moments too large, a few by over half. A weak moment can be several times too large, and even a large one may not be real."], "caution": "Some of these results are doubtful; see the notes after them.", "structure": {"cell": {"a": 5.798}, "sites": [["Fe", "4a", 0, 0, 0], ["Fe", "4c", 0.25, 0.25, 0.25], ["Ir", "4b", 0.5, 0.5, 0.5], ["Si", "4d", 0.75, 0.75, 0.75]], "relaxed_in": "r²SCAN", "starting_structure": "a calculated one, made by putting other elements into a structure from the Materials Project or the Crystallography Open Database and relaxing it with the learned potential PET-OMat"}, "values": {"magnetic_order": "ferromagnetic", "kind_of_order_is_decided_in_this_method": true, "net_moment_μB_per_formula_unit": 5.14, "magnetisation_T": 1.23, "site_moments_μB": {"Fe1": 2.06, "Fe2": 3.02, "Ir": 0.29, "Si": -0.05}, "spin_polarisation_at_fermi_level_percent": 2, "with_spin_orbit": {"sizes_of_spin_moments_μB": {"Fe": {"from": 2.11, "to": 3.0}, "Ir": 0.3}, "net_spin_moment_μB_per_formula_unit": 5.21}, "without_it_on_the_same_k_points": {"sizes_of_spin_moments_μB": {"Fe": {"from": 2.11, "to": 3.01}, "Ir": 0.31}, "net_spin_moment_μB_per_formula_unit": 5.22}, "list_of_orders": [{"order": "parallel spins", "energy_meV_per_magnetic_atom": 0}, {"order": "spins opposed in 1/4 of the Fe1–Fe2 pairs at 2.51 Å, half of the Fe2–Fe2 pairs at 4.10 Å and 7/12 of the Fe1–Fe2 pairs at 4.81 Å", "energy_meV_per_magnetic_atom": 147}, {"order": "spins opposed in 1/4 of the Fe1–Fe2 pairs at 2.51 Å, half of the Fe2–Fe2 pairs at 4.10 Å and 3/4 of the Fe1–Fe2 pairs at 4.81 Å", "energy_meV_per_magnetic_atom": 180}, {"order": "spins opposed in all of the Fe1–Fe2 pairs at 2.51 Å, none of the Fe2–Fe2 pairs at 4.10 Å and all of the Fe1–Fe2 pairs at 4.81 Å", "energy_meV_per_magnetic_atom": 418}]}, "ground_state": {"method": "r²SCAN", "program": "dft", "energy_above_hull_meV_per_atom": 29}, "notes_on_the_results": {"notes": ["By their coarse meshes of k-points, the list's energies can be several meV off.", "The crystal lies 29 meV per atom above another structure of this formula, one from our own calculations in space group P4/nmm.", "This is the lowest state found from 15 collinear starts. The list's distances and energies, per Fe, are from rougher runs with fewer k-points, on the structure relaxed from parallel spins. With the two compared states relaxed and with the full k-points, the best other state of short period (spins opposed in 1/4 of the Fe1–Fe2 pairs at 2.51 Å, half of Fe2–Fe2 at 4.10 Å and 3/4 of Fe1–Fe2 at 4.81 Å) lies 173 meV per Fe higher. An order that turns over less often, as with two layers up and two down, or unevenly, as with one spin in four, lies closer to parallel spins, at +147 meV per Fe in the rougher runs, but isn't counted as the best other state. The list leaves out further states, from +201 up."]}}